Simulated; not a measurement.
{"formula": "Ca3Cu4Si2", "space_group": "C2/m", "property": "relaxed structure and formation energy", "method": {"name": "r²SCAN", "program": "dft", "known_error": "On alloys and other crystals with few anions or none in our tests, it missed measured formation enthalpies by 0.05 eV per atom and volumes by 1.5% on average. Its competing phases and elements may have used any of our builds. Put on one zero, their energies agreed within 0.13 meV per atom in nine of ten, but about one magnetic run in fifty ended in another state."}, "notes": ["A learned potential took the relaxation's first steps, and DFT finished it. No distortion of lower symmetry was looked for, except any that an order of spins or orbitals brings, so the crystal may be unstable against one.", "The hull is built from a list of measured and predicted phases of these elements, in the same method. Most of those were relaxed by a learned potential and then loosely by DFT, which in a few left the potential's cell as it was.", "In our tests the cohesive energies of 22 transition metals missed by 0.4 eV per atom on average, and a compound carries its elements' errors in proportion.", "The states at the Fermi level are averaged over about 0.1 eV.", "A label such as Ca1 counts that element's sites, in the structure's order.", "The formation energy is relative to fcc Ca, fcc Cu and diamond Si.", "Our list of phases has no other structure of this formula, so none was compared."], "structure": {"cell": {"a": 10.819, "b": 4.071, "c": 8.548, "beta": 111.47}, "sites": [["Ca", "2a", 0, 0, 0], ["Ca", "4i", 0.3767, 0, 0.3054], ["Cu", "4i", 0.1628, 0, 0.4395], ["Cu", "4i", 0.2776, 0, 0.936], ["Si", "4i", 0.3468, 0, 0.7026]], "relaxed_in": "r²SCAN", "before_relaxation": {"source": "a calculated one from the Alexandria database", "space_group": "C2/m", "cell": {"a": 10.766, "b": 4.137, "c": 8.587, "beta": 111.69}, "sites": [["Ca", "2a", 0, 0, 0], ["Ca", "4i", 0.3749, 0, 0.3063], ["Cu", "4i", 0.1538, 0, 0.4367], ["Cu", "4i", 0.2781, 0, 0.9352], ["Si", "4i", 0.3466, 0, 0.7002]]}}, "values": {"formation_energy_eV_per_atom": -0.298, "energy_above_hull_meV_per_atom": 50, "cohesive_energy_eV_per_atom": 3.76, "band_gap_eV": 0.0, "states_at_fermi_level_per_eV_per_atom": 0.34, "unenhanced_sommerfeld_coefficient_mJ_per_K2_per_mol_of_atoms": 0.8, "density_g_per_cm3": 4.08, "volume_Å3_per_atom": 19.47, "magnetic_order": "none", "dimensions_of_bonding": 3, "is_polar": false, "nearest_neighbours_Å": {"Cu–Si": 2.35, "Ca–Cu": 2.93}, "neighbours": {"Ca1": "8 Cu (4 at 3.04, 2 at 3.24 and 2 at 3.52 Å) and 4 Si at 3.20 Å", "Ca2": "8 Cu (6 at 2.93 to 3.12 and 2 at 3.53 Å), 3 Si (1 at 3.02 and 2 at 3.14 Å) and 1 Ca at 3.42 Å [1 more Si at 3.53 Å]", "Cu1": "3 Si (2 at 2.35 and 1 at 2.40 Å), 2 Cu at 2.71 Å and 6 Ca (3 at 2.93 to 3.12 and 3 at 3.52 to 3.53 Å)", "Cu2": "1 Si at 2.37 Å, 2 Cu at 2.49 Å and 6 Ca (3 at 2.94, 2 at 3.04 and 1 at 3.24 Å)", "Si": "4 Cu (2 at 2.35, 1 at 2.37 and 1 at 2.40 Å) and 5 Ca (1 at 3.02, 2 at 3.14 and 2 at 3.20 Å) [1 more Ca at 3.53 Å]"}, "shortest_distances_of_other_pairs_Å": {"Si–Si": 3.9}, "lowest_mixture_of_other_formulas": [{"formula": "Ca3Cu2Si2", "space_group": "Pbcm", "share_of_atoms": 0.556, "formation_energy_eV_per_atom": -0.43, "structure_is_by_analogy": true}, {"formula": "CaCu2Si", "space_group": "P6_3/mmc", "share_of_atoms": 0.254, "formation_energy_eV_per_atom": -0.344, "structure_is_from": "Alexandria"}, {"formula": "CaCu5", "space_group": "P6/mmm", "share_of_atoms": 0.191, "formation_energy_eV_per_atom": -0.115, "structure_is_from": "the Materials Project"}], "energy_above_that_mixture_meV_per_atom": 50}, "notes_on_the_results": {"notes": ["The relaxed crystal is itself among the listed phases, one from Alexandria.", "No lower state came from starting with parallel spins."]}, "run_times": {"relaxation_and_ground_state": ["The learned potential PET-MAD, first guess at the structure, which DFT may not use (9 atoms): 14 s on 4 vCPUs (AMD EPYC).", "r²SCAN single point, 2 runs (9 atoms): 15 s (240 k-points, light settings) and 17 s (54 k-points, spin-polarised) on 4 vCPUs (AMD EPYC).", "r²SCAN single point, 3 runs (9 atoms): from 11 s (240 k-points, spin-polarised, light settings) to 15 s (480 k-points) on 16 vCPUs (AMD EPYC), summing to 38 s.", "r²SCAN relaxation (9 atoms, 240 k-points, 4 steps): 10 s on 16 vCPUs (AMD EPYC).", "r²SCAN single point with band energies (9 atoms, 240 k-points, bands at 341 k-points): 23 s on 16 vCPUs (AMD EPYC).", "Together these used 22 vCPU-minutes."]}}